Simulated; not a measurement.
{"formula": "CoInSb", "space_group": "F-43m", "property": "orbital make-up of the electronic states", "method": {"name": "r²SCAN, with Löwdin's projections of the states", "program": "our DFT code", "known_error": "In our tests on 61 crystals, our DFT code and VASP agreed within 0.05 eV on a centre and 1 point on a share nine times in ten, but another choice of orbitals often changes a share by 10 to 60% of itself, and typically moves a centre by 0.1 eV, or by 0.3 for an early metal's d and 0.7 for a metal's p."}, "notes": ["Our DFT code projects the states on free atoms' orbitals, made orthogonal by Löwdin's method, and our own script averages over energy, so counts and shares are approximate.", "A shell's centre is the mean energy of the middle 80% of its filled states, over all its element's atoms, and its marks are the means around their 10% and 90% points. Its count includes its share of the bonds, so a formally empty shell has one too.", "Energies are from the Fermi level, and states are counted down to −12 eV, or −17 for In 5s, In 5p, Sb 5s and Sb 5p. A shell may have gaps between its marks, so its centre is a mean and needn't be a level. Weight in a distant band can pull a mark far out, and the centre too.", "Densities of states are of both spins, and are converged to about 5%, except beside narrow peaks and in dips. Those at the Fermi level are averaged over about 0.1 eV, so beside a steep edge they take in its tail.", "The rest of the states lies in shells that aren't named, such as most elements' outer s, or in no orbital, as between the atoms. Most metals' empty p shells aren't projected on, so their neighbours' counts and shares take in part of that weight.", "These states are calculated without spin–orbit coupling, which would split In 5p and Sb 5p.", "The remaining notes are on the crystal's structure and ground state.", "r²SCAN puts the magnetic metals Cr, Fe and Co too low in energy beside many of their compounds, so one that has been made can seem unstable, most of all where that element is among its competing phases."], "caution": "The crystal's structure or ground state is in some doubt; see the notes after the results.", "values": {"filled_shells": {"Co 3d": {"electrons_per_atom": 8.1, "centre_eV": -1.36, "lower_mark_eV": -3.1, "upper_mark_eV": -0.4}, "In 5s": {"electrons_per_atom": 1.2, "centre_eV": -5.8, "lower_mark_eV": -9.6, "upper_mark_eV": -1.9}, "In 5p": {"electrons_per_atom": 2.0, "centre_eV": null, "lower_mark_eV": null, "upper_mark_eV": -0.7}, "Sb 5s": {"electrons_per_atom": 1.5, "centre_eV": -9.78, "lower_mark_eV": -11.6, "upper_mark_eV": -4.6}, "Sb 5p": {"electrons_per_atom": 3.3, "centre_eV": -3.86, "lower_mark_eV": -6.9, "upper_mark_eV": -1.2}}, "states_at_the_fermi_level_per_eV_per_atom": 0.58, "mean_states_per_eV_per_atom_in_ranges_from_the_fermi_level": {"−1.5 to 0 eV": 1.49, "−0.3 to 0 eV": 0.82, "0 to 0.3 eV": 0.44, "0 to 1.5 eV": 0.36}, "shares_at_the_fermi_level_percent": {"Co 3d": 60, "Sb 5p": 17, "In 5p": 14, "Sb 5s": 3, "In 5s": 2, "the rest": 5}, "states_at_the_fermi_level_per_eV_per_atom_of_its_element": {"Co 3d": 1.04, "In 5s": 0.039, "In 5p": 0.24, "Sb 5s": 0.046, "Sb 5p": 0.29}}, "structure": {"cell": {"a": 6.166}, "sites": [["Co", "4a", 0, 0, 0], ["In", "4c", 0.25, 0.25, 0.25], ["Sb", "4d", 0.75, 0.75, 0.75]], "relaxed_in": "r²SCAN", "starting_structure": "a calculated one from the Alexandria database"}, "ground_state": {"method": "r²SCAN", "program": "our DFT code", "energy_above_hull_meV_per_atom": 196, "magnetic_order": "antiferromagnetic"}, "notes_on_the_results": {"notes": ["Part of In 5p lies far down, among the s bands, which pull its lower mark down to −10.6 eV, and can pull its centre too, which comes out at −4.25 eV, so neither is given as a value.", "Within 1.5 eV of the Fermi level the density of states, per eV and atom and averaged over about 0.1 eV, is highest (2.33) at −1.35 eV. It stays above half of that from −1.58 to −0.53 eV, which reaches beyond those 1.5 eV. Within 1.5 eV of the Fermi level it is lowest (0.25) at +0.65 eV.", "The remaining notes are on the crystal's structure and ground state.", "Only some starts reach its moments, and DFT often gives such a metal moments that the real one lacks, so this one's may not be real."]}, "run_times": {"this_property": ["Our DFT code, r²SCAN single point with density of states (6 atoms, 384 k-points, 2,475-point k-mesh for the density of states, spin-polarised): 48 s on 16 vCPUs (Intel Xeon)."]}}